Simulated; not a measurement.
{"formula": "Rh2S3", "space_group": "Pbcn", "property": "relaxed structure and ground state", "method": {"name": "optB88-vdW", "program": "VASP 6.6.1", "in_general": "The crystal is relaxed with density functional theory in VASP, a plane-wave PAW code, using optB88-vdW, a nonlocal van der Waals functional, with spin. DFT starts from a learned potential's guess (PET-MAD or PET-OMat) where that lies near the starting structure, and from the starting structure too where the guess goes far. A few collinear magnetic orders are tried wherever a moment survives, and the relaxation keeps the starting symmetry unless such an order lowers it. All this is at 0 K, for perfectly ordered crystals, without zero-point energy, spin–orbit coupling or a Hubbard U. VASP gives the energies, forces and stresses, and our own optimiser moves the atoms and the cell, with the stress corrected for the finite cutoff."}, "structure": {"cell": {"a": 8.568, "b": 6.053, "c": 6.203}, "sites": [["Rh", "8d", 0.107, 0.2486, 0.0325], ["S", "4c", 0, 0.5476, 0.25], ["S", "8d", 0.1516, 0.1094, 0.3935]], "relaxed_in": "optB88-vdW", "starting_structure": "a measured one from the Crystallography Open Database", "before_relaxation": {"space_group": "Pbcn", "cell": {"a": 8.462, "b": 5.985, "c": 6.138}, "sites": [["Rh", "8d", 0.1065, 0.2483, 0.0338], ["S", "4c", 0, 0.5475, 0.25], ["S", "8d", 0.1518, 0.1094, 0.393]]}}, "values": {"volume_Å3_per_atom": 16.09, "density_g_per_cm3": 6.23, "formation_energy_eV_per_atom": -0.558, "band_gap_eV": 0.2, "least_direct_gap_eV": 0.2, "magnetic_order": "none"}, "measured": ["Measured at an unlisted temperature: a = 8.462 Å, b = 5.985 Å and c = 6.138 Å (Parthé et al., Acta Crystallographica, 1967; COD 9007492). The relaxed volume is 3.5% larger. In the measured cell, the relaxed fractional coordinates put every atom within 0.01 Å of its measured place."], "notes_on_the_results": {"notes": ["Relaxed Rh₂S₃: space group Pbcn, 20 atoms in the primitive cell, 16.09 Å³ per atom, 6.23 g/cm³", "Neighbours: Rh has 6 S at 2.33 to 2.44 Å [RhS₆ octahedron, angles 79 to 109°]. S1 has 4 Rh (2 at 2.33 and 2 at 2.44 Å). S2 has 4 Rh at 2.36 to 2.42 Å. The shortest Rh–Rh distance is 3.26 Å.", "Formation energy: −0.558 eV per atom, from fcc Rh (space group Fm-3m) and orthorhombic S₈ (space group Fddd).", "Magnetism: no moments survive from a start with parallel spins.", "Band gap (optB88-vdW): 0.20 eV, direct, at Γ."]}, "run_times": {"this_calculation": ["VASP, optB88-vdW single point, 3 runs (20 atoms): from 83 s (3×3×3 k-mesh, spin-polarised, light settings) to 1.8 min (64 k-points) on 32 vCPUs, summing to 4.5 min.", "The learned potential PET-OMat, finite-difference Hessian to precondition DFT's relaxation (20 atoms): 11 s on 4 vCPUs (Intel Xeon).", "VASP, optB88-vdW relaxation (20 atoms, 72 k-points, 5 steps): 6.2 min on 32 vCPUs (Intel Xeon).", "VASP, optB88-vdW single point with band energies (20 atoms, 72 k-points, bands at 113 k-points): 4.8 min on 32 vCPUs (AMD EPYC).", "Together these used 8.3 vCPU-hours."]}}